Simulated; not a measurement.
{"formula": "Ca3V2O8", "space_group": "C2/m", "property": "Seebeck coefficient against doping and temperature", "of": {"carriers": "holes"}, "method": {"name": "Boltzmann equation at a constant relaxation time, on HSE06's bands with spin–orbit coupling, as our own script fitted them to its levels and r²SCAN's", "program": "The DFT code and BoltzTraP2 26.3.1", "known_error": "In our only tests with gaps over 1 eV in r²SCAN, on three oxides and TiCoSb, whose gaps reach 2.2 eV, it fell short of all 14 measured coefficients, typically by a third."}, "notes": ["BoltzTraP2 interpolated the bands from 161 k-points that symmetry leaves distinct, and misses further points near the edges by about 1 meV.", "Each mass is that of one parabolic band with as many holes and the same conductivity or Seebeck coefficient.", "The values without an axis are for grains of all orientations side by side. In so low a symmetry the axes are the conductivity's principal ones, which are found anew at each doping and temperature.", "While one sign of carrier conducts, the coefficient depends on how the relaxation time changes with energy, and not on its length. The second set of values has scattering in proportion to the density of states, which in doped crystals missed measurements by more, nearly always falling short, and sometimes had the wrong sign.", "Doping only moves the Fermi level in the static crystal's bands, which is crude at 10²¹ per cm³. Phonon drag and polarons are left out, and whether the crystal can be so doped or so heated isn't calculated.", "The remaining notes are on the crystal's structure and ground state.", "In our tests on thirteen oxides of pentavalent V, the gap in r²SCAN was from 13% narrower than the measured one to 30% wider, and more often wider."], "caution": "Some of these results are doubtful; see the notes after them.", "structure": {"cell": {"a": 9.819, "b": 5.498, "c": 6.838, "beta": 114.37}, "sites": [["Ca", "2a", 0, 0, 0], ["Ca", "4i", 0.1763, 0, 0.5851], ["V", "4i", 0.3943, 0, 0.2079], ["O", "4i", 0.2577, 0, 0.3055], ["O", "4i", 0.3177, 0, 0.9387], ["O", "8j", -0.0013, 0.2407, 0.2947]], "relaxed_in": "r²SCAN", "starting_structure": "a calculated one from the Materials Project"}, "values": {"net_doping_per_cm3": [1e+18, 1e+19, 1e+20, 1e+21], "seebeck_coefficient_microvolt_per_K": {"300 K": [688, 490, 296, 132], "600 K": [794, 595, 398, 210], "900 K": [846, 647, 450, 255]}, "seebeck_coefficient_with_scattering_by_density_of_states_microvolt_per_K": {"300 K": [622, 424, 229, 67], "600 K": [722, 524, 327, 143], "900 K": [783, 584, 387, 195]}, "seebeck_coefficient_by_axis_microvolt_per_K": {"best conducting": {"300 K": [686, 488, 292, 122], "600 K": [776, 578, 380, 190], "900 K": [824, 626, 428, 233]}, "second": {"300 K": [682, 484, 290, 130], "600 K": [790, 592, 395, 208], "900 K": [842, 644, 446, 252]}, "third": {"300 K": [750, 552, 359, 203], "600 K": [874, 676, 478, 283], "900 K": [909, 711, 512, 314]}}, "conductivity_over_relaxation_time_1e18_per_ohm_m_s": {"300 K": [0.0086, 0.085, 0.83, 6.9], "600 K": [0.006, 0.06, 0.6, 5.5], "900 K": [0.0046, 0.046, 0.46, 4.3]}, "conductivity_over_relaxation_time_by_axis_1e18_per_ohm_m_s": {"best conducting": {"300 K": [0.014, 0.14, 1.3, 11], "600 K": [0.0089, 0.089, 0.87, 7.7], "900 K": [0.0062, 0.062, 0.61, 5.7]}, "second": {"300 K": [0.01, 0.1, 1.0, 7.9], "600 K": [0.007, 0.07, 0.69, 6.3], "900 K": [0.0053, 0.053, 0.53, 5.0]}, "third": {"300 K": [0.0017, 0.017, 0.17, 1.8], "600 K": [0.0022, 0.022, 0.22, 2.4], "900 K": [0.0024, 0.024, 0.24, 2.4]}}, "fermi_level_below_the_valence_band_top_eV": {"300 K": [-0.15, -0.09, -0.03, 0.06], "600 K": [-0.36, -0.24, -0.12, 0.01], "900 K": [-0.6, -0.42, -0.24, -0.05]}, "conductivity_mass_in_electron_masses": {"300 K": [3.3, 3.3, 3.4, 4.1], "600 K": [4.7, 4.7, 4.7, 5.2], "900 K": [6.1, 6.1, 6.1, 6.5]}, "seebeck_mass_in_electron_masses": {"300 K": [4.5, 4.5, 4.6, 5.1], "600 K": [5.1, 5.1, 5.1, 5.2], "900 K": [5.1, 5.1, 5.1, 5.1]}, "highest_power_factor_over_relaxation_time_1e10_W_per_m_K2_s": {"300 K": 12, "600 K": 24, "900 K": 28}, "doping_at_that_power_factor_per_cm3": {"300 K": 1e+21, "600 K": 1e+21, "900 K": 1e+21}, "seebeck_coefficient_at_that_power_factor_microvolt_per_K": {"300 K": 132, "600 K": 210, "900 K": 255}, "gap_of_these_bands_eV": 5.09}, "ground_state": {"method": "r²SCAN", "program": "dft", "energy_above_hull_meV_per_atom": 0, "magnetic_order": "none"}, "notes_on_the_results": {"notes": ["The bands are r²SCAN's, corrected by a fit to HSE06's own levels at 41 k-points. Near the edges the fit misses a point that is left out of it by about 6 meV, on average.", "The bands have a gap of 5.09 eV, against a gap of 3.88 eV in r²SCAN with spin–orbit coupling.", "Within 0.3 eV of their top, the valence bands have maxima at the zone-boundary point k = (0, 0, 0.5) (one valley), at a point near k = (0.12, 0, −0.27) (2 valleys, 0.12 eV lower), at the zone-boundary point k = (0, 0, 0.5) (one valley, 0.19 eV lower), at the zone-boundary point k = (0.5, 0.5, −0.5) (2 valleys, 0.23 eV lower) and further off at other points. Here k is in the reciprocal axes of the conventional cell. Valleys with a barrier of under 15 meV between them count as one.", "The highest power factor is sought among the dopings of 10¹⁷ to 10²¹ per cm³ that give the coefficient the carriers' own sign, and leave the Fermi level within 0.5 eV of the gap. At 300, 600 and 900 K it is still rising at one of those limits."]}, "run_times": {"this_property": ["r²SCAN+SOC single point with band energies, 4 runs (13 atoms, 60 k-points): from 15 s (bands at 10 k-points) to 38 s (bands at 100 k-points) on 16 vCPUs (AMD EPYC), summing to 1.9 min.", "Gaussian-process model of a hybrid's correction to the bands, 3 runs: 1 to 2 s each on 4 vCPUs (AMD EPYC), summing to 4 s.", "HSE06+SOC single point with band energies, 2 runs (13 atoms, 3×3×3 k-mesh, light settings): 3.8 min (bands at 13 k-points) and 6.9 min (bands at 18 k-points) on 16 vCPUs (AMD EPYC).", "BoltzTraP2, band interpolation and Boltzmann transport (13 atoms, 12 bands, 161 irreducible k-points): 6 s on 4 vCPUs (AMD EPYC).", "BoltzTraP2, band interpolation and search for valleys (13 atoms, 12 bands, 161 irreducible k-points): 3 s on 4 vCPUs (AMD EPYC).", "Together these used 3.4 vCPU-hours."]}}